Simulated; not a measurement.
{"formula": "Pd", "space_group": "Fm-3m", "property": "relaxed structure and ground state", "method": {"name": "LAK", "program": "VASP 6.6.1", "in_general": "The crystal is relaxed with density functional theory in VASP, a plane-wave PAW code, using LAK, a meta-GGA functional, with spin. DFT starts from a learned potential's guess (PET-MAD or PET-OMat) where that lies near the starting structure, and from the starting structure too where the guess goes far. A few collinear magnetic orders are tried wherever a moment survives, and the relaxation keeps the starting symmetry unless such an order lowers it. All this is at 0 K, for perfectly ordered crystals, without zero-point energy, spin–orbit coupling, a Hubbard U or long-range dispersion forces. VASP gives the energies, forces and stresses, and our own optimiser moves the atoms and the cell, with the stress corrected for the finite cutoff."}, "caution": "Some of these results are doubtful; see the notes after them.", "structure": {"cell": {"a": 4.025}, "sites": [["Pd", "4a", 0, 0, 0]], "relaxed_in": "LAK", "starting_structure": "a measured one from the Crystallography Open Database", "before_relaxation": {"space_group": "Fm-3m", "cell": {"a": 3.893}, "sites": [["Pd", "4a", 0, 0, 0]]}}, "values": {"volume_Å3_per_atom": 16.3, "density_g_per_cm3": 10.84, "formation_energy_eV_per_atom": 0.0, "band_gap_eV": 0.0, "magnetic_order": "ferromagnetic", "net_spin_moment_μB_per_formula_unit": 0.42, "largest_atomic_spin_moment_μB": 0.46}, "measured": ["Measured at an unlisted temperature: a = 3.890 Å (Wyckoff, Crystal Structures, volume 1, 1963; COD 9008478). The relaxed volume is 10.8% larger.", "The calculation began from the structure of COD 9009820 (Ellner, Journal of the Less Common Metals, 1981, doi:10.1016/0022-5088(81)90140-5)."], "notes_on_the_results": {"notes": ["Relaxed Pd: space group Fm-3m, 1 atom in the primitive cell, 16.30 Å³ per atom, 10.84 g/cm³", "Neighbours: Pd has 12 Pd at 2.85 Å [cuboctahedron].", "Formation energy: 0.000 eV per atom, from fcc Pd (space group Fm-3m, ferromagnetic in LAK, unlike the real metal).", "Magnetism: ferromagnetic, with a net moment of 0.42 μB per formula unit (μ₀M = 0.301 T). The moments within atomic spheres, whose radii are about 0.4 of each atom's shortest bond and so grow with it, are Pd 0.46 μB. DFT often gives a metal weak moments that the real one lacks, so these may not be real.", "This is the lowest state found from seven collinear starts. On the structure relaxed from parallel spins, rougher runs with fewer k-points give the states these energies in meV per Pd: parallel, 0; no moments, +17.3. With each relaxed and with the full k-points, the best other state lies 21 meV per Pd higher.", "Band gap (LAK): none, so it is a metal. The density of states at the Fermi level, averaged over about 0.1 eV, is 1.53 per eV per atom. Its spin polarisation is 87%, in favour of the minority spin."]}, "run_times": {"this_calculation": ["VASP, LAK single point, 11 runs (light settings): from 20 s (1 atom, 7×7×7 k-mesh, spin-polarised) to 4.9 min (4 atoms, 1,024 k-points, spin-polarised) on 4 vCPUs (AMD EPYC), summing to 17 min.", "The learned potential PET-OMat, finite-difference Hessian to precondition DFT's relaxation, 3 runs (1 atom): 5 to 13 s each on 4 vCPUs (AMD EPYC), summing to 25 s.", "VASP, LAK relaxation, 3 runs (1 atom): from 79 s (19×19×19 k-mesh, 3 steps) to 3.3 min (19×19×19 k-mesh, spin-polarised, 3 steps) on 4 vCPUs (AMD EPYC), summing to 7.0 min.", "VASP, LAK single point with band energies (1 atom, 19×19×19 k-mesh, bands at 199 k-points, spin-polarised): 1.8 min on 4 vCPUs (AMD EPYC).", "Together these used 1.7 vCPU-hours."]}}